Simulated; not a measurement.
{"series": "On CuCl(110), one Cu atom takes 1 of an anionic ligand in exchange for the surface's halide", "what_changes": "the ligand", "about": "These values are gathered from the members' own records, and the series may have further members that aren't given here. A pair of members is compared in the methods that have both. The methods disagree on it if two put it in opposite orders, each by more than any stated margin, and it's otherwise too close to tell if one is within that margin. Signs are counted likewise. A percentage is null where the mean size is within the margin. Agreement between methods doesn't show that they're right.", "quantities": [{"quantity": "the energy to take up the last ligand from its acid, in eV"}, {"quantity": "the energy for the atom to leave with its ligands, in eV"}, {"quantity": "the energy of the whole removal from this site, in eV"}, {"quantity": "the energy of the whole removal from the bulk crystal, in eV", "methods_and_checks": ["A model of a step in thermal atomic layer etching. Materials and reagents are varied systematically, so this pair needn't be a known or workable etch. Each value is the energy of its equation's right side less the left, so a large positive one is a very unfavourable step. What isn't in square brackets is a gas. Each gas is the one written molecule, though some would condense or form dimers, as those of Al and Ga do strongly. Plane-wave PAW DFT, with no zero-point terms. Learned potentials proposed the structures, r²SCAN+rVV10 converged them, and any other method is a single point on those. RPBE has no dispersion term, so can put a state that dispersion binds, as it does a large adsorbed molecule, far too high. This sort missed our check against the temperatures at which chlorosilanes and TiCl₄ begin to etch fluoride powders, which tests only an order. Over 17 cases, the energy of an atom's whole removal from one flat face in r²SCAN+rVV10 put 28 of 38 like pairs (74%) in the measured order, where the mark was 75% and chance gives 50%. Those cases rest on seven slabs, and no other ligand or sort of surface was tested. With two or more ligands on the atom, one search alone can miss a far lower form. "], "agreement": {"margin": 0.03, "all methods but RPBE": {"on_each_pair's_order": {"agree": 178, "disagree": 0, "too_close_to_tell": 12}}, "all methods": {"on_each_pair's_order": {"agree": 173, "disagree": 3, "too_close_to_tell": 14}}, "HSE06-D3(BJ) against r²SCAN+rVV10": {"on_each_pair's_order": {"agree": 180, "disagree": 0, "too_close_to_tell": 10}, "mean_difference": 0.037, "mean_absolute_difference_as_percent_of_the_mean_size": 2.6}, "rev-vdW-DF2 against r²SCAN+rVV10": {"on_each_pair's_order": {"agree": 180, "disagree": 0, "too_close_to_tell": 10}, "mean_difference": -0.485, "mean_absolute_difference_as_percent_of_the_mean_size": 14.5}, "ωB97M-V against r²SCAN+rVV10": {"on_each_pair's_order": {"agree": 182, "disagree": 0, "too_close_to_tell": 8}, "mean_difference": -0.199, "mean_absolute_difference_as_percent_of_the_mean_size": 5.9}, "RPBE against r²SCAN+rVV10": {"on_each_pair's_order": {"agree": 174, "disagree": 3, "too_close_to_tell": 13}, "mean_difference": -1.26, "mean_absolute_difference_as_percent_of_the_mean_size": 37.7}}}]}